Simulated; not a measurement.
{"formula": "K9O2Br3F", "space_group": "P-3m1", "property": "optical response and colour of a metal", "method": {"name": "r²SCAN+rVV10", "program": "dft", "known_error": "In our tests on 21 metals, its reflectance near 633 nm missed the measured one by 4 percentage points in the median, but by 19 to 28 in copper, TiN and AuAl₂, and in an earlier test by 38 in VN."}, "notes": ["The spectrum is that of independent particles, without local fields or spin–orbit coupling. The free electrons' damping isn't calculated, but taken as 0.1 eV. The transitions between bands are smeared by 0.1 eV, and their lifetimes, which would smooth peaks and dips, are left out.", "A reflectance is a flat surface's at normal incidence, and the colour is that of its mirror reflection in daylight. They and ε are means over polarisations. The film is free-standing and has that mean ε, and the sunlight is AM1.5G. The sphere is far smaller than the wavelength, and a value for a range is a mean over photon energy. The dip is the lowest clear local minimum from 390 to 750 nm, and its place is only rough.", "The lowest plasmon is taken as the first energy at which ε₁ rises through zero with an ε₂ under 2, or under 5 if that zero is sharp. The strongest peak of energy loss can lie far higher."], "structure": {"cell": {"a": 7.388, "c": 9.06}, "sites": [["K", "3e", 0.5, 0, 0], ["K", "6i", 0.1704, 0.8296, 0.327], ["O", "2d", "1/3", "2/3", 0.1701], ["Br", "1a", 0, 0, 0], ["Br", "2d", "1/3", "2/3", 0.6604], ["F", "1b", 0, 0, 0.5]], "relaxed_in": "r²SCAN+rVV10", "starting_structure": "a calculated one from the Alexandria database"}, "values": {"unscreened_plasma_energy_of_free_electrons_eV": 1.99, "least_unscreened_plasma_energy_over_polarisations_eV": 1.76, "polarisation_of_plasmon_and_onset": "across c", "lowest_plasmon_eV": 1.19, "interband_onset_eV": 1.48, "width_of_clear_window_above_plasmon_eV": 0.29, "reflectance_percent": {"450 nm": 5, "550 nm": 2, "633 nm": 0, "650 nm": 0}, "permittivity_at_633_nm": {"ε1": 1.3, "ε2": 0.08}, "dip_in_reflectance": {"wavelength_nm": 660, "reflectance_percent": 0}, "interband_ε2": {"0.5 eV": 0.52, "0.75 eV": 0.1, "1 eV": 0.03, "1.25 eV": 0.04, "1.5 eV": 1.2, "2 eV": 0.02, "3 eV": 0.33, "5 eV": 0.48}, "colour_CIELAB": {"L*": 16, "a*": -4, "b*": -16, "C*": 17}, "sunlight_absorbed_by_an_opaque_piece_percent": 79, "daylight_through_a_10_nm_film_percent": 99, "width_of_hyperbolic_range_eV": 0.0, "absorption_of_a_small_sphere_in_water_um2_per_um3": {"400 to 700 nm": 1.3, "700 to 1350 nm": 7.2}, "mean_interband_ε2_from_800_to_2500_nm": 0.25}, "ground_state": {"method": "r²SCAN+rVV10", "program": "dft", "energy_above_hull_meV_per_atom": 64, "magnetic_order": "none"}, "notes_on_the_results": {"notes": ["The free electrons' plasma energy is 1.99 eV (2.1 across c and 1.8 along c). The plasmon is given for light polarised across c, where the crystal conducts best. With the transitions between bands, the lowest plasmon lies at 1.19 eV, where that polarisation's ε₁ rises through zero and ε₂, with the free electrons' part, is 0.27. By axis, the lowest plasmons are: 1.19 eV across c and 1.20 eV along c.", "Up to 8 eV, the mean ε₂ of the transitions between bands has local peaks of 1.5 at 1.6 eV, 0.43 at 3.2 eV and 0.75 at 4.5 eV. For light polarised across c, the ε₂ of the transitions between bands first reaches 1 at 1.48 eV. It stays under 1 from the plasmon up to 1.48 eV, which is a clear window of 0.29 eV.", "Between 0.5 and 5 eV, a small sphere of it in water absorbs with its most prominent peak at 0.83 eV, where its cross-section for each volume is 117 μm² per μm³ and ε is −3.6 + 0.72i for the polarisation that absorbs most. The sphere's plasmon needs ε₁ near −3.5 and a small ε₂.", "The remaining notes are on the crystal's structure and ground state.", "The ground state's Fermi level lies about 1.1 eV above a gap of about 1.4 eV, with 1 electron between them for every 15 atoms."]}, "run_times": {"this_property": ["r²SCAN+rVV10 single point with independent-particle optics (15 atoms, 144 k-points, 178 bands, k·p interpolation between the k-points): 39 s on 16 vCPUs (Intel Xeon)."]}}